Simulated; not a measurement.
{"formula": "HfB2O5", "space_group": "P2_1/c", "property": "effective masses", "method": {"name": "r²SCAN without spin–orbit coupling or phonons, as the bare bands' conductivity masses, averaged over each edge's carriers at 300 K", "program": "The DFT code and BoltzTraP2 26.3.1", "known_error": "We have no test on bands as narrow as its holes', whose masses depend strongly on the functional, and whose real carriers often hop as small polarons, while in our tests the electrons' masses of 12 semiconductors were 8% off HSE06's."}, "notes": ["A carrier's mass is the harmonic mean over directions.", "The distance to the next band is the least at one k-point, among the states within 0.1 eV of the edge.", "Coordinates of k are in the reciprocal axes of the conventional cell.", "The remaining notes are on the crystal's structure and ground state.", "The gap in r²SCAN is typically 20 to 30% too narrow, by our tests."], "structure": {"cell": {"a": 4.384, "b": 6.906, "c": 8.97, "beta": 90.72}, "sites": [["Hf", "4e", 0.0012, 0.1123, 0.1707], ["B", "4e", 0.4643, 0.0869, 0.6664], ["B", "4e", 0.4727, 0.7293, 0.5764], ["O", "4e", 0.2132, 0.5903, 0.8206], ["O", "4e", 0.2315, 0.5971, 0.532], ["O", "4e", 0.3051, 0.1551, 0.8082], ["O", "4e", 0.3294, 0.6047, 0.1503], ["O", "4e", 0.3471, 0.2217, 0.5547]], "relaxed_in": "r²SCAN", "starting_structure": "a calculated one from the Materials Project"}, "values": {"electron_mass_mₑ": 2.5, "electron_masses_by_direction_mₑ": {"at 14° from the normal to the bc plane": 1.6, "at 14° from c": 2.5, "along b": 5.8}, "electron_density_of_states_mass_mₑ": 2.8, "effective_density_of_conduction_states_at_300_K_per_cm3": 1.2e+20, "conduction_bottom_at": "Γ", "distance_to_the_next_conduction_band_eV": 0.03, "hole_mass_mₑ": 4.6, "hole_masses_by_direction_mₑ": {"at 16° from the normal to the ab plane": 2.9, "at 16° from a": 5.9, "along b": 7.3}, "hole_density_of_states_mass_mₑ": 6.3, "effective_density_of_valence_states_at_300_K_per_cm3": 3.9e+20, "valence_top_at": "zone-boundary point k = (0.5, 0, 0)", "distance_to_the_next_valence_band_eV": 0.0}, "ground_state": {"method": "r²SCAN", "program": "dft", "energy_above_hull_meV_per_atom": 0, "magnetic_order": "none"}, "run_times": {"this_property": ["r²SCAN single point with band energies, 5 runs (32 atoms, 36 k-points): from 13 s (bands at 63 k-points) to 34 s (bands at 320 k-points) on 16 vCPUs (AMD EPYC), summing to 1.9 min.", "BoltzTraP2, band interpolation and Boltzmann transport (32 atoms, 10 bands, 571 irreducible k-points): 8 s on 4 vCPUs (Intel Xeon).", "Together these used 32 vCPU-minutes."]}}